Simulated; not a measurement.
{"formula": "LiBiGe3Te5", "space_group": "R3m", "property": "spin–orbit splittings at the band edges", "method": {"name": "r²SCAN with spin–orbit coupling", "program": "dft", "known_error": "In our tests on 11 semiconductors with no atom heavier than tellurium, r²SCAN's split-off energies were typically 5% under the measured ones (in Carrier and Wei, arXiv:cond-mat/0403409), while its gaps are usually too narrow, and its spin splittings have had only one test against measurement (Sakano et al., arXiv:1205.3005)."}, "notes": ["The bands, and so the gap, were made self-consistent with spin–orbit coupling, with no atom moved.", "Coordinates of k are in the reciprocal axes of the conventional cell.", "The remaining notes are on the crystal's structure and ground state.", "The ground state's two gaps alone don't show whether spin–orbit coupling has inverted the bands.", "Without spin–orbit coupling, the gap in r²SCAN+rVV10 of a compound of Pb, Bi or Po can be far wider than the real one, as it is in PbTe and Bi₂Te₃.", "With spin–orbit coupling a gap in r²SCAN+rVV10 is usually too narrow, unless the bands are inverted, so it needn't be nearer the real one than the gap without."], "caution": "Some of these results are doubtful; see the notes after them.", "values": {"r²SCAN_gap_without_the_coupling_eV": 0.93, "r²SCAN_gap_with_the_coupling_eV": 0.2, "valence_top_at": "near k = (0.01, 0.11, 0.59)", "conduction_bottom_at": "zone-boundary point k = (0, 0, 1.5)", "valence_spin_splitting_meV": 160, "conduction_spin_splitting_meV": 0, "conduction_spin_splitting_coefficient_α_eV_Å": 0.22}, "structure": {"cell": {"a": 4.247, "c": 53.469}, "sites": [["Li", "3a", 0, 0, 0], ["Bi", "3a", 0, 0, 0.3994], ["Ge", "3a", 0, 0, 0.2047], ["Ge", "3a", 0, 0, 0.6033], ["Ge", "3a", 0, 0, 0.8056], ["Te", "3a", 0, 0, 0.1013], ["Te", "3a", 0, 0, 0.2974], ["Te", "3a", 0, 0, 0.4998], ["Te", "3a", 0, 0, 0.6959], ["Te", "3a", 0, 0, 0.8986]], "relaxed_in": "r²SCAN+rVV10", "starting_structure": "a calculated one, made by putting other elements into a structure from the Materials Project or the Crystallography Open Database and relaxing it with the learned potential PET-OMat"}, "ground_state": {"method": "r²SCAN+rVV10", "program": "dft", "energy_above_hull_meV_per_atom": 41, "magnetic_order": "none"}, "notes_on_the_results": {"notes": ["In so narrow a gap the coupling may have inverted the bands, which this calculation doesn't check.", "Without the coupling, neither edge is a threefold level that lies clear of the other bands, so no split-off energy is given.", "Spins at the valence edge: the band's two branches lie 163 meV apart. The edge is a valley away from the k-points at which time reversal makes them meet, so it has no linear coefficient. Of such points the band comes nearest to the edge at Γ, 181 meV lower, near which its branches part by 2αk, with α of 2.13 eV Å across [0 0 1] and next to nothing along it.", "Spins at the conduction edge: the band's two branches lie within 1 meV of each other. Near the zone-boundary point k = (0, 0, 1.5) they part by 2αk, with a linear coefficient α of 0.22 eV Å across [0 0 1] and next to nothing along it. The spins circle round the point at right angles to k, in Rashba's pattern. Their component along any one axis makes up at most 50% of their squared length, with each direction of k weighted by its splitting squared. Rashba's pattern makes up 100% of the spins' squared length, with the same weights."]}, "run_times": {"this_property": ["r²SCAN single point, 2 runs (10 atoms): 4 s (49 k-points) and 8 s (169 k-points) on 4 vCPUs (AMD EPYC).", "r²SCAN single point with band energies, 4 runs (10 atoms, 49 k-points): from 9 s (bands at 29 k-points) to 12 s (bands at 41 k-points) on 4 vCPUs (AMD EPYC), summing to 42 s.", "r²SCAN+SOC single point with band energies (10 atoms, 49 k-points, with a search for the band edges over many further k-points): 22 s on 16 vCPUs (AMD EPYC).", "Together these used 9.5 vCPU-minutes."]}}